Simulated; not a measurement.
{"material": "amorphous Si₆₈Al₃₂ oxynitride with 68% N", "family": "silicate glasses and oxynitrides", "design": {"base": "Si", "second": "Al", "second_percent": 32, "third": null, "third_percent": 0, "fourth": null, "fourth_percent": 0, "nitrogen": 68}, "nominal_atomic_percent": {"Al": 13.48, "N": 39.35, "O": 18.52, "Si": 28.65}, "method": "One cell of this glass, which learned potentials quenched from the melt and DFT then relaxed. One cell's values scatter about the glass's. Springs kept the hot anions from pairing. So fast a quench leaves more disorder than a real glass has, and the composition may really crystallise or unmix. VASP then calculated the cells in r²SCAN+rVV10 at one k-point, without spin. A learned potential proposes how the ions follow a strain or a field, and directions in which it slides are pinned. That can leave one cell's modulus a fifth too high. The moduli are Voigt's averages, an upper bound. Neighbours are counted within 1.32 times the cation's usual distance to its three nearest anions, and their means are over the cations. The mean bond length averages each kind of bond's median. The formation energy is from the elements' crystals and molecules, with no correction. The electrons' responses are plain r²SCAN's. The spectrum is of independent electrons on a finer mesh, with the empty bands raised by HSE06's shift. Tauc's line is fitted where α is 30,000 to 200,000 per cm, and no gap is given where it ends well below the cells' lowest transitions. The index is at 633 nm, from ε∞ in a finite field, with that spectrum's dispersion.", "check_against_measurements": {"summary": "Against measurements on dense films and bulk glasses of oxides and oxynitrides, this method's mean error, and its root-mean-square error in a change, were: density 1% low and 5% (45 cases); Young's modulus 18% low and 21% (29 cases); index 1% high and 3% (34 cases); dielectric constant κ 3% low and 37% (76 cases); Tauc gap 13% low and 23% (31 cases, and 1 with no value). Over amorphous materials of all sorts, they were 1% high and 2% for 50 bond lengths, and 1% high and 13% for 53 coordination numbers. No formation energy or thermal conductivity was compared.", "properties": {"density": {"bar": "met", "least_change_taken_as_resolved": "12%"}, "Young's modulus": {"bar": "missed, with an error in a change of 21% (23% among films), against a bar of 11% and 64% for predicting no change", "least_change_taken_as_resolved": "26%"}, "refractive index": {"bar": "missed, with an error in a change of 4.1% among films, against a bar of 3.5% and 19% for predicting no change", "least_change_taken_as_resolved": "7%"}, "dielectric constant κ": {"bar": "missed, with an error in a change of 37% (45% among films), against a bar of 15% and 90% for predicting no change", "least_change_taken_as_resolved": "57%"}, "Tauc gap": {"bar": "missed, with an error in a change of 23%, against a bar of 9% and 39% for predicting no change", "least_change_taken_as_resolved": "26%"}, "mean bond length": {"bar": "missed, with an error in a change of 2.7% among films, against a bar of 2% and 22% for predicting no change", "least_change_taken_as_resolved": "4%"}, "mean coordination number": {"bar": "missed, with an error in a change of 13% (15% among films), against a bar of 10% and 69% for predicting no change", "least_change_taken_as_resolved": "17%"}}}, "atoms_in_the_cell": {"Al": 14, "N": 40, "O": 19, "Si": 29}, "density_g_per_cm3": 3.029, "youngs_modulus_gpa": 207.488, "mean_coordination": 4.047, "mean_bond_length_angstrom": 1.758, "formation_energy_ev_per_atom": -1.707, "static_dielectric_constant": 8.391, "refractive_index": 1.926, "tauc_gap_ev": 4.507, "bulk_modulus_gpa": 149.079, "shear_modulus_gpa": 81.815, "electronic_dielectric_constant": 3.614, "hse06_gap_between_levels_at_gamma_ev": 4.008, "failures": [], "structure_from_the_learned_potential": {"cubic_cell_side_angstrom": 10.411, "positions_angstrom": {"Al": [[3.732, 1.475, 4.775], [8.021, 3.963, 6.963], [5.296, 6.713, 2.922], [5.096, 9.652, 3.111], [8.255, 7.925, 3.329], [8.872, 0.984, 7.333], [10.259, 4.574, 9.351], [0.256, 7.127, 0.543], [8.558, 2.996, 1.244], [5.543, 7.148, 8.864], [2.632, 9.69, 6.93], [6.16, 2.006, 9.669], [7.628, 8.744, 7.021], [4.234, 4.116, 3.285]], "N": [[6.462, 3.201, 8.088], [1.438, 9.912, 2.534], [9.231, 5.913, 1.047], [3.62, 8.415, 6.157], [3.563, 3.361, 7.542], [0.946, 4.694, 2.904], [1.042, 7.272, 2.161], [3.96, 6.127, 8.544], [8.826, 3.669, 2.987], [1.957, 7.223, 4.34], [1.798, 1.69, 9.35], [5.558, 7.032, 4.698], [7.848, 8.476, 10.294], [0.923, 3.882, 8.01], [5.127, 4.694, 6.246], [6.98, 7.074, 2.224], [7.695, 5.308, 5.735], [5.197, 8.402, 10.182], [8.667, 4.504, 8.556], [2.244, 2.135, 1.516], [10.278, 0.262, 6.445], [4.354, 2.02, 10.0], [7.408, 0.152, 6.766], [9.033, 9.463, 2.58], [1.222, 8.244, 6.919], [3.206, 10.071, 0.564], [0.058, 8.884, 0.128], [6.665, 5.965, 9.883], [8.708, 8.112, 5.453], [2.445, 5.672, 6.396], [5.669, 9.691, 4.838], [7.668, 1.155, 4.063], [2.626, 4.249, 10.134], [5.274, 1.861, 5.703], [6.107, 7.863, 7.253], [0.217, 1.865, 4.032], [10.2, 6.035, 6.637], [6.36, 9.975, 1.913], [0.872, 6.326, 9.303], [9.335, 8.371, 7.954]], "O": [[9.116, 0.405, 8.986], [3.819, 0.58, 3.176], [0.005, 0.912, 0.979], [8.704, 2.649, 5.963], [6.515, 0.348, 9.699], [3.471, 10.379, 8.226], [4.22, 8.243, 2.349], [0.523, 9.319, 4.642], [10.201, 3.277, 0.273], [7.173, 3.316, 0.132], [0.727, 3.891, 5.345], [5.784, 4.784, 3.682], [4.589, 3.48, 1.761], [3.527, 5.691, 2.836], [2.923, 7.123, 0.358], [2.334, 0.62, 5.54], [9.291, 6.353, 3.807], [8.121, 1.393, 1.455], [2.937, 3.052, 4.126]], "Si": [[10.368, 9.823, 1.546], [9.628, 5.156, 2.633], [9.179, 9.268, 9.487], [2.701, 5.941, 9.662], [0.71, 0.573, 5.031], [3.287, 0.741, 9.604], [2.662, 0.506, 1.951], [7.634, 6.825, 0.656], [7.181, 4.464, 9.317], [3.837, 8.453, 0.688], [2.304, 3.194, 8.664], [2.407, 7.307, 5.944], [6.459, 9.463, 0.237], [6.567, 0.634, 5.402], [0.985, 4.803, 6.618], [0.921, 2.044, 0.371], [10.113, 8.976, 6.226], [5.161, 3.081, 6.914], [0.201, 7.179, 7.905], [6.11, 5.507, 5.151], [8.869, 2.404, 4.252], [3.803, 5.087, 7.215], [1.934, 6.111, 3.027], [1.3, 8.45, 3.374], [7.772, 0.284, 2.529], [8.959, 6.384, 5.504], [5.269, 8.273, 5.821], [3.529, 3.061, 0.662], [1.233, 3.313, 3.931]]}}, "structure_relaxed_by_dft": {"cubic_cell_side_angstrom": 10.408, "positions_angstrom": {"Al": [[3.727, 1.48, 4.777], [8.019, 3.957, 6.965], [5.291, 6.704, 2.927], [5.094, 9.649, 3.113], [8.24, 7.93, 3.341], [8.873, 0.992, 7.314], [10.255, 4.576, 9.336], [0.24, 7.134, 0.542], [8.56, 2.994, 1.247], [5.531, 7.146, 8.865], [2.625, 9.689, 6.921], [6.163, 2.008, 9.67], [7.628, 8.734, 7.021], [4.238, 4.107, 3.271]], "N": [[6.466, 3.192, 8.096], [1.432, 9.917, 2.545], [9.225, 5.92, 1.05], [3.628, 8.417, 6.157], [3.557, 3.36, 7.537], [0.954, 4.696, 2.883], [1.038, 7.274, 2.155], [3.95, 6.127, 8.546], [8.828, 3.669, 2.99], [1.972, 7.229, 4.33], [1.794, 1.687, 9.349], [5.543, 7.009, 4.709], [7.847, 8.473, 10.287], [0.924, 3.887, 7.996], [5.137, 4.688, 6.266], [6.974, 7.064, 2.234], [7.704, 5.283, 5.722], [5.194, 8.397, 10.185], [8.662, 4.52, 8.551], [2.243, 2.139, 1.517], [10.27, 0.263, 6.426], [4.354, 2.017, 9.99], [7.409, 0.139, 6.771], [9.021, 9.461, 2.583], [1.228, 8.246, 6.911], [3.204, 10.067, 0.57], [0.057, 8.898, 0.124], [6.656, 5.964, 9.881], [8.69, 8.105, 5.442], [2.446, 5.672, 6.389], [5.696, 9.665, 4.832], [7.66, 1.161, 4.068], [2.624, 4.249, 10.129], [5.272, 1.85, 5.712], [6.114, 7.848, 7.258], [0.216, 1.869, 4.025], [10.199, 6.041, 6.634], [6.351, 9.98, 1.907], [0.868, 6.33, 9.304], [9.333, 8.374, 7.945]], "O": [[9.121, 0.422, 8.975], [3.818, 0.579, 3.184], [0.003, 0.923, 0.994], [8.704, 2.626, 5.985], [6.517, 0.35, 9.691], [3.461, 10.377, 8.218], [4.217, 8.242, 2.357], [0.511, 9.303, 4.639], [10.195, 3.283, 0.266], [7.178, 3.318, 0.137], [0.72, 3.905, 5.321], [5.783, 4.755, 3.698], [4.6, 3.483, 1.745], [3.537, 5.69, 2.831], [2.928, 7.115, 0.37], [2.332, 0.611, 5.532], [9.294, 6.344, 3.809], [8.121, 1.393, 1.457], [2.939, 3.056, 4.119]], "Si": [[10.354, 9.828, 1.551], [9.627, 5.157, 2.629], [9.174, 9.281, 9.481], [2.697, 5.939, 9.665], [0.709, 0.575, 5.018], [3.285, 0.736, 9.603], [2.658, 0.508, 1.956], [7.621, 6.823, 0.665], [7.182, 4.464, 9.319], [3.836, 8.451, 0.698], [2.294, 3.188, 8.655], [2.419, 7.306, 5.934], [6.456, 9.46, 0.234], [6.565, 0.625, 5.411], [0.986, 4.805, 6.602], [0.919, 2.044, 0.372], [10.101, 8.973, 6.216], [5.159, 3.075, 6.924], [0.207, 7.18, 7.898], [6.111, 5.491, 5.156], [8.867, 2.404, 4.253], [3.802, 5.088, 7.214], [1.939, 6.115, 3.018], [1.296, 8.447, 3.373], [7.759, 0.289, 2.531], [8.953, 6.377, 5.505], [5.274, 8.259, 5.824], [3.533, 3.061, 0.655], [1.232, 3.314, 3.911]]}}, "run_times": ["melt and quench on the learned potential PET-MAD-S 1.6, 6 runs (97 to 102 atoms): 6,593 to 8,324 s each on 4 vCPUs (AMD EPYC).", "r²SCAN+rVV10 relaxation in VASP, 6 runs (97 to 102 atoms): 225 to 381 s each on 16 vCPUs (AMD EPYC, Intel Xeon).", "r²SCAN response to a field in VASP, 4 runs (97 to 102 atoms): 371 to 1,039 s each on 16 vCPUs (AMD EPYC, Intel Xeon).", "r²SCAN+rVV10 force constants in VASP, 4 runs (97 to 102 atoms): 329 to 453 s each on 16 vCPUs (AMD EPYC, Intel Xeon).", "r²SCAN+rVV10 elastic constants in VASP, 6 runs (97 to 102 atoms): 447 to 758 s each on 16 vCPUs (AMD EPYC, Intel Xeon).", "HSE06 levels in VASP, 4 runs (97 to 102 atoms): 77 to 129 s each on 16 vCPUs (AMD EPYC, Intel Xeon).", "r²SCAN optical spectrum in VASP, 4 runs (97 to 102 atoms): 241 to 420 s each on 16 vCPUs (AMD EPYC, Intel Xeon)."]}